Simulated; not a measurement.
{"formula": "RbVO2(SO4)·3H2O", "space_group": "P2_1", "property": "orbital make-up of the electronic states", "method": {"name": "r²SCAN, with Löwdin's projections of the states", "program": "our DFT code", "known_error": "In our tests on 61 crystals, our DFT code and VASP agreed within 0.05 eV on a centre and 1 point on a share nine times in ten, but another choice of orbitals often changes a share by 10 to 60% of itself, and typically moves a centre by 0.1 eV, or by 0.3 for an early metal's d and 0.7 for a metal's p."}, "notes": ["Our DFT code projects the states on free atoms' orbitals, made orthogonal by Löwdin's method, and our own script averages over energy, so counts and shares are approximate.", "A shell's centre is the mean energy of the middle 80% of its filled states, over all its element's atoms, and its marks are the means around their 10% and 90% points. Its count includes its share of the bonds, so a formally empty shell has one too.", "What a shell has below the lowest energy that is counted, as in the 2s bands of N, O and F, is left out, so its count can be short.", "Energies are from the valence-band top, and states are counted down to −12 eV, or −17 for Rb 4p. A shell may have gaps between its marks, so its centre is a mean and needn't be a level. Weight in a distant band can pull a mark far out, and the centre too.", "The shares of the highest filled and the lowest empty state are means over any states that are degenerate with them. Those within 0.3 eV can differ, since a flatter band nearby can outweigh that state.", "The rest of the states lies in shells that aren't named, such as most elements' outer s, or in no orbital, as between the atoms. Most metals' empty p shells aren't projected on, so their neighbours' counts and shares take in part of that weight.", "These states are calculated without spin–orbit coupling, which would split Rb 4p.", "The remaining notes are on the crystal's structure and ground state.", "In a chromate or an alkali metal's vanadate, the gap in r²SCAN can be too wide, as four were by 15 to 23% in our tests."], "structure": {"cell": {"a": 6.217, "b": 9.854, "c": 6.709, "beta": 108.01}, "sites": [["Rb", "2a", 0.1933, -0.0026, 0.1858], ["V", "2a", 0.1196, 0.3441, 0.3781], ["H", "2a", 0.0259, 0.11, 0.6513], ["H", "2a", 0.191, 0.612, 0.2665], ["H", "2a", 0.2755, 0.5536, 0.6914], ["H", "2a", 0.3176, 0.4204, 0.8173], ["H", "2a", 0.3909, 0.688, 0.0752], ["H", "2a", 0.4663, 0.1974, 0.6925], ["S", "2a", 0.4182, 0.8482, 0.7333], ["O", "2a", 0.0427, 0.2898, 0.1408], ["O", "2a", 0.066, 0.5547, 0.2842], ["O", "2a", 0.1785, 0.2055, 0.5218], ["O", "2a", 0.1829, 0.8759, 0.589], ["O", "2a", 0.2202, 0.4607, 0.6883], ["O", "2a", 0.38, 0.7091, 0.2129], ["O", "2a", 0.4374, 0.3908, 0.3995], ["O", "2a", 0.4447, 0.7032, 0.7822], ["O", "2a", 0.4672, 0.9322, 0.9198]], "relaxed_in": "r²SCAN", "starting_structure": "a calculated one from the Materials Project"}, "values": {"filled_shells": {"Rb 4p": {"electrons_per_atom": 6.0, "centre_eV": -7.63, "lower_mark_eV": -7.7, "upper_mark_eV": -7.1}, "V 3d": {"electrons_per_atom": 2.9, "centre_eV": -2.63, "lower_mark_eV": -5.1, "upper_mark_eV": -1.3}, "H 1s": {"electrons_per_atom": 0.4, "centre_eV": -6.45, "lower_mark_eV": -7.2, "upper_mark_eV": -3.7}, "S 3p": {"electrons_per_atom": 1.2, "centre_eV": -5.94, "lower_mark_eV": -7.1, "upper_mark_eV": -3.3}, "O 2p": {"electrons_per_atom": 4.9, "centre_eV": -2.65, "lower_mark_eV": -6.7, "upper_mark_eV": -0.3}}, "shares_within_0.3_eV_of_the_valence_band_top_percent": {"O 2p": 98, "the rest": 1}, "shares_within_0.3_eV_of_the_conduction_band_bottom_percent": {"V 3d": 72, "O 2p": 23, "H 1s": 1, "S 3p": 1, "the rest": 3}, "shares_of_the_highest_filled_state_percent": {"O 2p": 99, "the rest": 1}, "shares_of_the_lowest_empty_state_percent": {"V 3d": 73, "O 2p": 20, "H 1s": 1, "S 3p": 1, "the rest": 4}}, "ground_state": {"method": "r²SCAN", "program": "our DFT code", "energy_above_hull_meV_per_atom": 4, "magnetic_order": "none"}, "notes_on_the_results": {"notes": ["The highest energy at which Rb 4p holds most of the states is −7.52 eV, and the next band begins 0.30 eV above that."]}, "run_times": {"this_property": ["Our DFT code, r²SCAN single point with density of states (36 atoms, 60 k-points, 540-point k-mesh for the density of states): 2.0 min on 16 vCPUs (AMD EPYC)."]}}